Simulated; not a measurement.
{"formula": "Na3Mg(CO3)(PO4)", "space_group": "P2_1/m", "property": "elastic stiffness", "method": {"name": "r²SCAN, from the stresses under strains of about 1% with the atoms relaxed, at 0 K", "program": "dft", "known_error": "In our tests of r²SCAN on semiconductors and insulators without moments, the bulk modulus was typically 6% from the measured one (167 crystals), and the shear modulus 4%, mostly too high (57)."}, "notes": ["The constants are the independent ones, in Voigt's notation, with x along a and y in the plane of a and b.", "The first three moduli are a polycrystal's, as Hill's means of Reuss's and Voigt's bounds, and they give the sound speeds and the Debye temperature. The hydrostatic bulk modulus is a single crystal's, in the limit of zero pressure. The minimum conductivity is Cahill's estimate of what vibrations alone would carry in the same solid fully disordered, at high temperature, and isn't the crystal's.", "An elastically stable crystal can still have unstable vibrations.", "The remaining notes are on the crystal's structure and ground state.", "The gap in r²SCAN is typically 20 to 30% too narrow, by our tests."], "caution": "Some of these results are doubtful; see the notes after them.", "values": {"bulk_modulus_GPa": 69.4, "shear_modulus_GPa": 22.1, "young_modulus_GPa": 60.0, "poisson_ratio": 0.36, "elastically_stable": true, "elastic_constants_GPa": {"C11": 110, "C12": 24.5, "C13": 50.1, "C22": 127, "C23": 51.9, "C33": 154, "C44": 3.0, "C55": 41.4, "C66": 31.6, "C15": 7.6, "C25": 4.5, "C35": -0.3, "C46": 0.3}, "density_g_per_cm3": 2.77, "hydrostatic_bulk_modulus_GPa": 67.2, "bulk_modulus_bounds_GPa": [67.2, 71.5], "shear_modulus_bounds_GPa": [11.5, 32.8], "universal_anisotropy_index": 9.4, "bulk_over_shear_modulus": 3.13, "young_moduli_along_x_y_z_GPa": [91.7, 109, 117], "linear_compressibilities_along_x_y_z_per_TPa": [6.9, 5.63, 2.35], "longitudinal_sound_speed_km_per_s": 5.98, "transverse_sound_speed_km_per_s": 2.83, "mean_sound_speed_km_per_s": 3.18, "debye_temperature_K": 420, "minimum_lattice_thermal_conductivity_W_per_m_K": 1.3}, "measured": ["Measured: density 2.646 g/cm³ (bradleyite).", "Measured: density 2.734 g/cm³ (bradleyite).", "Measured: density 2.72 g/cm³ (bradleyite, 293 K)."], "structure": {"cell": {"a": 5.126, "b": 6.606, "c": 8.805, "beta": 90.31}, "sites": [["Na", "2e", 0.2367, 0.25, 0.0815], ["Na", "4f", 0.2517, 0.505, 0.7349], ["Mg", "2e", 0.7834, 0.25, 0.6467], ["C", "2e", 0.7313, 0.25, 0.936], ["P", "2e", 0.2939, 0.25, 0.415], ["O", "2e", 0.1503, 0.25, 0.5674], ["O", "2e", 0.5268, 0.25, 0.8499], ["O", "2e", 0.5914, 0.25, 0.4467], ["O", "2e", 0.7104, 0.25, 0.0812], ["O", "2e", 0.9576, 0.25, 0.8728], ["O", "4f", 0.2231, 0.0623, 0.3189]], "relaxed_in": "r²SCAN", "starting_structure": "a calculated one from the Materials Project"}, "ground_state": {"method": "r²SCAN", "program": "dft", "energy_above_hull_meV_per_atom": 0, "magnetic_order": "none"}, "notes_on_the_results": {"notes": ["The crystal is so anisotropic that its polycrystal's shear modulus, and what follows from that, is only a rough guide.", "The remaining notes are on the crystal's structure and ground state.", "Learned potentials relaxed some other structures of this formula and put them higher, and DFT didn't calculate them, so one may still be lower."]}, "run_times": {"this_property": ["r²SCAN relaxation in a fixed cell for the elastic constants, 9 runs (26 atoms, 72 k-points): from 13 s (2 steps) to 31 s (6 steps) on 16 vCPUs (AMD EPYC), summing to 3.2 min."]}}